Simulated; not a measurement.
{"material": "amorphous Ge₁₃Sb₅Se₈₂", "nominal_atomic_percent": {"Ge": 13.0, "Sb": 5.0, "Se": 82.0}, "how_its_cells_were_made": "A learned potential (a NEP) cooled 6 melts of about 100 atoms (starting temperature 1200 K) at 0.7 K/ps, under 0.3 GPa, and another, PET-MAD, annealed them. VASP, in r²SCAN+rVV10 without spin, then relaxed each glass's atoms and volume at 0 K. The melts were cooled under a load, which was chosen to bring six trial glasses near their measured densities. So fast a quench leaves more disorder than a real glass has, and the composition may really crystallise or unmix.", "cell": "Number 3 of 6. One cell's values scatter about the glass's.", "atoms_in_the_cell": {"Ge": 13, "Sb": 4, "Se": 81}, "structure": {"method": "A learned potential's quench, last relaxed in r²SCAN+rVV10 by our DFT code.", "cubic_cell_side_angstrom": 14.444, "positions_angstrom": {"Ge": [[6.86, 5.76, 7.59], [10.58, 11.85, 3.2], [11.1, 0.77, 10.26], [13.63, 13.18, 9.17], [13.06, 7.99, 9.3], [3.61, 4.47, 12.39], [7.82, 8.15, 12.77], [0.62, 11.42, 11.74], [12.14, 5.44, 2.43], [10.37, 8.45, 2.52], [4.01, 1.9, 0.29], [4.22, 6.72, 6.54], [4.05, 4.59, 9.36]], "Sb": [[11.68, 11.99, 14.37], [14.16, 8.95, 6.37], [11.43, 5.73, 11.25], [10.56, 2.23, 7.04]], "Se": [[13.79, 2.36, 5.0], [9.28, 11.91, 1.21], [8.78, 2.28, 4.08], [3.26, 2.78, 2.4], [13.21, 5.95, 4.47], [8.22, 7.19, 10.58], [8.36, 9.08, 1.37], [2.01, 5.25, 13.95], [5.41, 8.42, 13.11], [10.72, 3.51, 14.41], [5.39, 0.02, 0.91], [3.87, 2.74, 5.85], [5.94, 5.55, 5.37], [5.19, 1.2, 4.61], [2.98, 8.3, 5.27], [1.45, 8.93, 14.2], [14.36, 11.51, 5.86], [2.84, 2.99, 10.65], [2.16, 11.02, 0.46], [2.13, 12.99, 10.8], [0.92, 2.74, 1.99], [11.8, 0.11, 13.89], [9.21, 6.04, 7.71], [2.94, 12.97, 4.06], [8.93, 6.23, 13.72], [12.04, 3.12, 1.88], [2.12, 1.21, 13.45], [5.2, 8.39, 2.39], [1.0, 5.19, 4.32], [6.76, 9.99, 5.79], [9.97, 6.2, 3.07], [10.03, 0.24, 12.35], [5.24, 9.87, 0.48], [6.76, 13.16, 12.07], [8.98, 10.24, 12.53], [8.67, 2.37, 0.45], [4.91, 13.12, 13.49], [7.02, 7.08, 1.76], [5.4, 3.47, 13.59], [13.05, 2.92, 7.14], [12.13, 13.26, 7.33], [5.73, 13.46, 7.48], [0.8, 0.54, 5.39], [10.17, 2.85, 9.54], [12.55, 8.76, 1.58], [7.88, 5.12, 11.89], [5.59, 7.7, 8.22], [7.65, 3.37, 2.28], [9.09, 9.97, 10.22], [1.71, 9.27, 11.88], [13.45, 0.82, 10.34], [2.35, 1.33, 6.96], [12.72, 5.67, 8.99], [11.88, 9.16, 7.61], [9.7, 4.51, 6.0], [7.45, 11.47, 9.22], [4.54, 11.3, 3.39], [2.66, 5.23, 7.55], [10.53, 9.84, 4.45], [13.27, 4.34, 12.59], [4.85, 0.3, 9.25], [4.23, 6.28, 11.01], [1.12, 11.54, 3.8], [12.79, 6.67, 0.5], [12.29, 8.21, 11.53], [9.07, 0.27, 2.78], [0.83, 8.63, 8.72], [12.93, 11.47, 10.71], [1.42, 12.68, 8.57], [0.53, 6.0, 12.32], [6.27, 3.86, 8.88], [6.59, 0.67, 10.76], [0.81, 0.69, 0.9], [6.65, 11.78, 4.18], [2.39, 6.88, 3.47], [6.85, 0.63, 6.17], [12.71, 12.33, 2.29], [0.33, 12.25, 13.98], [8.45, 10.75, 7.18], [9.57, 13.38, 4.7], [10.29, 13.47, 8.81]]}}, "density": {"method": "The volume that VASP's r²SCAN+rVV10 gave after the learned potential's quench.", "known_error": "It was about 4% under the measured density in 32 chalcogenide glasses and films.", "g_per_cm3": 4.31}, "thermal_conductivity": {"method": "Calculated by the harmonic theory of Allen and Feldman, in r²SCAN+rVV10 without spin, by our plane-wave PAW DFT code. That relaxed the cell's atoms again at its volume, to 0.003 eV/Å, and found its force constants by perturbation theory, at 300 eV and Γ. They were interpolated to 4×4×4 wavevectors, with the long-ranged forces of the Born charges. A mode's diffusivity sums its couplings to the others by the heat flux, and we gave that sum's delta function a Gaussian's standard deviation of 0.38 meV, which is four spacings of the lower half of the modes. The modes have Bose–Einstein statistics, and the structure is frozen at every temperature. Anharmonicity, the long free paths of sound waves, any electrons' heat and a film's interfaces are left out.", "known_error": "It usually reads low, and it failed its check on changes. For about 35 chalcogenide glasses and films at room temperature, it gave a median of about 0.75 of the measured value, and 0.6 to 1.15 for eight in ten. Most bulk selenides read about 0.7, as did Ge₂Sb₂Te₅, the best-measured film, while one laboratory's films and two Te-rich glasses mostly read high. It followed the changes among bulk Ge–Ga–Se glasses, but among like tellurides it did worse than assuming none. Other temperatures are unchecked, and many such glasses soften or crystallise below 600 K.", "at_300_k_w_per_m_k": 0.131, "along_x_y_and_z_at_300_k_w_per_m_k": [0.131, 0.123, 0.138], "by_temperature_w_per_m_k": {"100 K": 0.121, "150 K": 0.126, "200 K": 0.129, "250 K": 0.13, "300 K": 0.131, "400 K": 0.131, "500 K": 0.132, "600 K": 0.132}}, "dielectric_response": {"method": "Perturbation theory in r²SCAN+rVV10 by our DFT code, on one shifted k-point, with the ions' part from the harmonic modes at Γ. One soft mode can dominate that part in a cell.", "known_error": "These weren't checked against measurements, and defect levels in a quenched cell's gap can inflate them. In 99 chalcogenide cells the electronic constant was a median 6% above that of a method in VASP, and the static one 9%.", "electronic_dielectric_constant": 7.33, "static_dielectric_constant": 12.0, "mean_born_charges_e": {"Ge": 2.27, "Sb": 2.48, "Se": -0.49}}, "run_times": ["r²SCAN+rVV10 relaxation, perturbation theory with a field and Allen–Feldman sums in our DFT code (98 atoms): 1,019 s on 16 vCPUs (AMD EPYC)."]}